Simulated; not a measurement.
{"formula": "CsNaSiS3", "space_group": "P-1", "property": "refractive index and optical absorption", "method": {"name": "r²SCAN+rVV10 by independent particles, moved to HSE06's gap, without excitons, local fields, phonons or spin–orbit coupling", "program": "dft", "known_error": "In our tests on 54 crystals with direct gaps over 1.2 eV, it missed the refractive index measured below the gap by 3% on average, while Abbe numbers were about a quarter too high, and absorption near the edge was often only half the measured."}, "notes": ["Coordinates of k are in the reciprocal axes of the conventional cell.", "The remaining notes are on the crystal's structure and ground state.", "The gap in r²SCAN+rVV10 is typically 20 to 30% too narrow, by our tests."], "caution": "The crystal's structure or ground state is in some doubt; see the notes after the results.", "values": {"refractive_index_at_long_wavelengths": 1.94, "electronic_permittivity": 3.76, "refractive_index_at_589_nm": 1.99, "refractive_index_at_589_nm_by_polarisation": {"at 24° from a": 1.92, "at 43° from b": 2.02, "at 51° from b": 2.03}, "birefringence_at_long_wavelengths": 0.094, "birefringence_at_589_nm": 0.108, "abbe_number": 25, "onset_of_direct_absorption_at_1_per_μm_eV": 4.36, "onset_above_band_gap_eV": 0.15, "onset_of_direct_absorption_at_10_per_μm_eV": 4.97, "direct_absorption_at_589_nm_per_μm": 0, "efficiency_of_an_ideal_solar_cell_0.5_μm_thick_by_direct_absorption_percent": 0.0}, "structure": {"cell": {"a": 7.091, "b": 7.195, "c": 7.298, "alpha": 84.17, "beta": 77.81, "gamma": 64.22}, "sites": [["Cs", "2i", 0.2199, 0.4203, 0.1923], ["Na", "2i", 0.4379, 0.7878, 0.3903], ["Si", "2i", 0.1385, 0.9313, 0.8093], ["S", "2i", 0.2052, 0.1357, 0.6174], ["S", "2i", 0.2073, 0.9526, 0.0856], ["S", "2i", 0.2745, 0.6269, 0.7231]], "relaxed_in": "r²SCAN+rVV10", "starting_structure": "a calculated one from the Open Quantum Materials Database"}, "ground_state": {"method": "r²SCAN+rVV10", "program": "dft", "energy_above_hull_meV_per_atom": 13, "magnetic_order": "none"}, "notes_on_the_results": {"notes": ["Every transition is moved up by 0.72 eV, which makes the least direct gap 4.33 eV, as in HSE06. The band gap in HSE06 is 4.21 eV, and without phonons nothing is absorbed between the two.", "The transition across r²SCAN+rVV10's least direct gap, at a point near k = (0.58, 0.3, −0.17), is weak: its Kane energy 2|p|²/m is 0.08 eV, as a mean over polarisations. The first transition at that point whose mean Kane energy is 1 eV or more lies 2.03 eV higher.", "The polarisations' onsets lie close together: their spread, from where one reaches 1 per μm to where all do, is 0.06 eV.", "Up to 11 eV, the mean ε₂, smoothed by 0.1 eV, has a peak of 8.0 at 8.5 eV.", "The onsets share the error of HSE06's gap. In our tests on crystals other than halides to which it gave 4 to 6 eV, HSE06 missed 14 measured band gaps by 0.4 eV on average, nearly always too narrow, and 28 edges of absorption by as much, either way.", "The remaining notes are on the crystal's structure and ground state.", "The crystal's relaxation moved far from the starting structure."]}, "run_times": {"this_property": ["HSE06 single point with band energies (12 atoms, 3×3×3 k-mesh, bands at 11 k-points): 36 s on 16 vCPUs (Intel Xeon).", "r²SCAN+rVV10 single point with independent-particle optics (12 atoms, 60 k-points, 99 bands, k·p interpolation between the k-points): 21 s on 16 vCPUs (Intel Xeon).", "r²SCAN+rVV10 single point with independent-particle optics (12 atoms, 60 k-points, 1 k-point for the optics, 30 empty bands): 7 s on 16 vCPUs (AMD EPYC).", "Together these used 17 vCPU-minutes."]}}